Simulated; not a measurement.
{"formula": "YRh2Zn2", "space_group": "P4/mbm", "property": "optical response and colour of a metal", "method": {"name": "r²SCAN", "program": "dft", "known_error": "In our tests on 21 metals, its reflectance near 633 nm missed the measured one by 4 percentage points in the median, but by 19 to 28 in copper, TiN and AuAl₂, and in an earlier test by 38 in VN."}, "notes": ["The spectrum is that of independent particles, without local fields or spin–orbit coupling. The free electrons' damping isn't calculated, but taken as 0.1 eV. The transitions between bands are smeared by 0.1 eV, and their lifetimes, which would smooth peaks and dips, are left out.", "A reflectance is a flat surface's at normal incidence, and the colour is that of its mirror reflection in daylight. They and ε are means over polarisations. The film is free-standing and has that mean ε, and the sunlight is AM1.5G. The sphere is far smaller than the wavelength, and a value for a range is a mean over photon energy.", "The lowest plasmon is taken as the first energy at which ε₁ rises through zero with an ε₂ under 2, or under 5 if that zero is sharp. The strongest peak of energy loss can lie far higher. Over 8 eV ε₁ often grazes zero, so the plasmon can be many eV wide, and another zero could have counted. Its energy hasn't been tested against measurement."], "structure": {"cell": {"a": 7.222, "c": 3.062}, "sites": [["Y", "2a", 0, 0, 0], ["Rh", "4h", 0.1762, 0.6762, 0.5], ["Zn", "4g", 0.3806, 0.8806, 0]], "relaxed_in": "r²SCAN", "starting_structure": "a calculated one from the Alexandria database"}, "values": {"unscreened_plasma_energy_of_free_electrons_eV": 4.0, "least_unscreened_plasma_energy_over_polarisations_eV": 2.96, "polarisation_of_plasmon_and_onset": "across c", "lowest_plasmon_eV": 9.81, "interband_onset_eV": null, "reflectance_percent": {"450 nm": 53, "550 nm": 53, "633 nm": 54, "650 nm": 55}, "permittivity_at_633_nm": {"ε1": 3.6, "ε2": 18}, "interband_ε2": {"0.5 eV": 25, "0.75 eV": 17, "1 eV": 27, "1.25 eV": 36, "1.5 eV": 25, "2 eV": 18, "3 eV": 13, "5 eV": 8.3}, "colour_CIELAB": {"L*": 78, "a*": 1, "b*": 0, "C*": 1}, "sunlight_absorbed_by_an_opaque_piece_percent": 45, "daylight_through_a_10_nm_film_percent": 23, "width_of_hyperbolic_range_eV": 0.0, "absorption_of_a_small_sphere_in_water_um2_per_um3": {"400 to 700 nm": 15, "700 to 1350 nm": 4.0}, "mean_interband_ε2_from_800_to_2500_nm": 26}, "ground_state": {"method": "r²SCAN", "program": "dft", "energy_above_hull_meV_per_atom": 61, "magnetic_order": "none"}, "notes_on_the_results": {"notes": ["The free electrons' plasma energy is 4.00 eV (4.4 across c and 3.0 along c). The plasmon is given for light polarised across c, where the crystal conducts best. That polarisation's ε₁ first rises through zero at 0.74 eV, but with an ε₂ of 22 that is too damped to count as a plasmon. The lowest zero that is sharp, or has little loss, is the plasmon at 9.81 eV.", "Up to 8 eV, the mean ε₂ of the transitions between bands has a local peak of 38 at 1.2 eV. For light polarised across c, the ε₂ of the transitions between bands is already over 1 at 0.3 eV, the lowest energy that is looked at, so no onset is given. A clear window, in which it stays under 1 just above the plasmon, is looked for only where the plasmon lies under 5 eV.", "At 633 nm, by axis, ε is −4.6 + 18i across c and 20 + 17i along c. Depending on the polarisation, it reflects 58% across c and 48% along c, a contrast of 10 points.", "The absorption of a small sphere of it in water has no strong, clear peak between 0.5 and 5 eV, but rises to 58 μm² per μm³ by 5 eV. The sphere's plasmon needs ε₁ near −3.5 and a small ε₂.", "From 1.23 eV to 2.78 eV, ε₁ is negative for one polarisation and positive for another, and that is the widest of several such stretches. But to count as hyperbolic it has to be larger in size than ε₂ in both, and no such range is 0.05 eV wide. Within that stretch it comes nearest at 1.64 eV, where ε is −9.6 + 25i across c and 17 + 12i along c."]}, "run_times": {"this_property": ["r²SCAN single point with independent-particle optics (10 atoms, 400 k-points, 200-point k-mesh for the optics, 150 bands, k·p interpolation between the k-points): 1.9 min on 4 vCPUs (AMD EPYC)."]}}